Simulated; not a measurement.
{"formula": "GeO2", "space_group": "Pbcn", "property": "lattice thermal conductivity", "of": {"temperature_K": 300}, "method": {"name": "the phonons' Boltzmann equation with three-phonon, four-phonon and isotope scattering, and wave-like tunnelling between branches, on forces from r²SCAN", "program": "The DFT code, phono3py 4.13 and FourPhonon 1.3, with our own scripts for the force constants", "known_error": "In our test of r²SCAN near 300 K on 44 crystals that are bonded in three dimensions, it lay typically 13% above single crystals' measured values and 50% above polycrystals', and one in ten was off by a factor of 2."}, "notes": ["The conductivity is a mean over directions, for the perfect lattice as it is at 0 K, whether or not that survives to this temperature.", "The force constants were fitted to the forces in 118 randomly displaced supercells, with Born charges found by perturbation theory with r²SCAN.", "The strongest bonds set the cubic forces' share, which says little of a loosely held atom.", "The carriers' medians are weighted by the heat that each mode carries, and that of the free path needn't be the product of the other two. These medians follow whichever modes still carry the heat, so more scattering can raise them.", "Branches are counted from the lowest at each wavevector.", "The phonons' mesh has 729 wavevectors, and a listed mode's share of the heat is that of all its equivalent wavevectors together. The modes nearest Γ also stand for the longer waves that the mesh misses, so their shares, and those of the lowest frequencies, depend on the mesh.", "Tunnelling between branches is in the conductivity, and is left out of the shares of the heat and of the medians.", "The grains' walls are taken to scatter every phonon. The values by axis within one grain have the bulk crystal's tunnelling.", "Wavevectors q are in the reciprocal axes of the conventional cell.", "The remaining notes are on the crystal's structure and ground state.", "The gap in r²SCAN is typically 20 to 30% too narrow, by our tests."], "structure": {"cell": {"a": 4.31, "b": 5.326, "c": 4.771}, "sites": [["Ge", "4c", 0, 0.1578, 0.25], ["O", "8d", 0.2319, 0.1133, 0.5794]], "relaxed_in": "r²SCAN", "starting_structure": "a calculated one from the Materials Project"}, "values": {"conductivity_W_per_m_K": 29, "conductivity_by_axis_W_per_m_K": {"a": 30, "b": 25, "c": 31}, "isotopically_pure_conductivity_W_per_m_K": 30, "conductivity_in_100_nm_grains_W_per_m_K": 15, "conductivity_by_axis_within_one_100_nm_grain_W_per_m_K": {"a": 15, "b": 13, "c": 18}, "frequency_below_which_heat_is_carried_in_100_nm_grains_cm-1": {"50%": 153, "90%": 386}, "percent_of_heat_by_the_lowest_three_branches_in_100_nm_grains": 60, "lattice_thermal_diffusivity_mm2_per_s": 9.3, "isochoric_heat_capacity_MJ_per_m3_K": 3.07, "heat_carriers": {"median_free_path_nm": 74, "median_speed_km_per_s": 4.3, "median_lifetime_ps": 14, "percent_of_heat_capacity_that_carries_half_the_heat": 1.1}, "frequency_below_which_heat_is_carried_cm-1": {"50%": 107, "90%": 303}, "percent_of_heat_by_frequency_cm-1": {"0 to 50": 9, "50 to 100": 38, "100 to 150": 22, "150 to 200": 10, "200 to 250": 6, "250 to 300": 4, "300 to 350": 3, "350 to 400": 2, "over 400": 5}, "percent_of_heat_by_branch": {"1": 30, "2": 20, "3": 28, "4": 2, "5": 2, "6": 2, "7 to 36": 17}, "modes_that_carry_the_most_heat": [{"branch": 3, "at": "q = (1/9, 0, 0)", "equivalent_wavevectors": 2, "frequency_cm-1": 68, "speed_km_per_s": 7.8, "lifetime_ps": 95, "percent_of_heat": 4.4}, {"branch": 3, "at": "q = (0, 1/9, 0)", "equivalent_wavevectors": 2, "frequency_cm-1": 58, "speed_km_per_s": 8.2, "lifetime_ps": 85, "percent_of_heat": 3.3}, {"branch": 3, "at": "q = (0, 0, 1/9)", "equivalent_wavevectors": 2, "frequency_cm-1": 68, "speed_km_per_s": 8.6, "lifetime_ps": 66, "percent_of_heat": 3.3}, {"branch": 1, "at": "q = (1/9, 1/9, 0)", "equivalent_wavevectors": 4, "frequency_cm-1": 49, "speed_km_per_s": 4.3, "lifetime_ps": 140, "percent_of_heat": 3.2}, {"branch": 1, "at": "q = (1/9, 1/9, 1/9)", "equivalent_wavevectors": 8, "frequency_cm-1": 59, "speed_km_per_s": 4.2, "lifetime_ps": 62, "percent_of_heat": 2.3}, {"branch": 3, "at": "q = (0, 1/9, 1/9)", "equivalent_wavevectors": 4, "frequency_cm-1": 88, "speed_km_per_s": 8.2, "lifetime_ps": 29, "percent_of_heat": 2.1}, {"branch": 1, "at": "q = (1/9, 0, 1/9)", "equivalent_wavevectors": 4, "frequency_cm-1": 52, "speed_km_per_s": 4.3, "lifetime_ps": 88, "percent_of_heat": 2.0}, {"branch": 3, "at": "q = (1/9, 0, 1/9)", "equivalent_wavevectors": 4, "frequency_cm-1": 98, "speed_km_per_s": 8.2, "lifetime_ps": 24, "percent_of_heat": 1.9}], "heat_capacity_weighted_anharmonic_linewidth_percent_of_frequency": 0.87, "cubic_forces_at_classical_thermal_displacements_percent_of_harmonic": 11, "four_phonon_percent_of_heat_carrying_phonons_scattering": 2, "tunnelling_percent_of_conductivity": 1}, "measured": ["Measured on GeO2 (P42/mnm): thermal conductivity 52.9 W/(m K) (film, 1100 nm, along c, 300 K, time-domain thermoreflectance)."], "ground_state": {"method": "r²SCAN", "program": "dft", "energy_above_hull_meV_per_atom": 36, "magnetic_order": "none"}, "notes_on_the_results": {"notes": ["The conductivity would be 2% higher without four-phonon scattering, and 1% higher in the relaxation-time approximation.", "Our own correction for the longest sound waves, which phono3py's mesh samples poorly, gives 14% of the conductivity.", "By the fitted force constants, the lowest optical mode at Γ is 200 cm⁻¹, moving the atoms mostly along a, with 97% of its kinetic energy on Ge; and the lowest mode of the waves that double the cell, at q = (0, 1/2, 0), is 133 cm⁻¹, with 82% of its kinetic energy on Ge and 18% on O.", "A separate calculation of its harmonic spectrum, by frozen waves, found no imaginary mode at its own wavevectors.", "The remaining notes are on the crystal's structure and ground state.", "The crystal lies 36 meV per atom above another structure of this formula, one from the Materials Project in space group P4_2/mnm."]}, "run_times": {"this_property": ["Drawing of randomly displaced supercells: 1 s on 4 vCPUs (AMD EPYC).", "r²SCAN single point, 26 runs (60 atoms): from 7 s (9 k-points) to 18 s (12 k-points) on 16 vCPUs, summing to 4.3 min.", "r²SCAN single point, 96 runs: from 7 s (36 atoms, 9 k-points) to 24 s (60 atoms, 2×2×2 k-mesh) on 4 vCPUs (AMD EPYC), summing to 24 min.", "r²SCAN DFPT permittivity and Born charges with their ground state (12 atoms, 150 k-points, further k-points of its own for the field's response): 17 s on 16 vCPUs (AMD EPYC).", "phono3py and FourPhonon, phonon Boltzmann transport with three-phonon scattering and randomly sampled four-phonon processes, after a fit of force constants to given forces (12 atoms, 729 three-phonon q-points): 4.0 min on 16 vCPUs (Intel Xeon).", "Together these used 3.9 vCPU-hours."]}}